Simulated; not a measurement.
{"formula": "La2Cu2O5", "space_group": "Pbam", "property": "a calculation that gave no result", "of": {"calculation": "a core-hole calculation", "settings": {"element": "La"}}, "method": {"name": "a core-hole calculation in r²SCAN, for the crystal as relaxed in r²SCAN", "program": "VASP 6.6.1"}, "notes": ["The remaining notes are on the crystal's structure and ground state.", "r²SCAN can choose the wrong magnetic order, or give one to a crystal that really has none."], "caution": "The crystal's structure or ground state is in some doubt; see the notes after the results.", "structure": {"cell": {"a": 5.473, "b": 10.503, "c": 3.883}, "sites": [["La", "4g", 0.193, 0.1382, 0], ["Cu", "4h", 0.2056, 0.3945, 0.5], ["O", "2b", 0, 0, 0.5], ["O", "4g", 0.2139, 0.3964, 0], ["O", "4h", 0.0766, 0.7113, 0.5]], "relaxed_in": "r²SCAN", "starting_structure": "a measured one from the Crystallography Open Database"}, "ground_state": {"method": "r²SCAN", "program": "our DFT code", "energy_above_hull_meV_per_atom": 13, "magnetic_order": "antiferromagnetic"}, "notes_on_the_results": {"notes": ["The electrons did not reach self-consistency.", "The remaining notes are on the crystal's structure and ground state.", "Without a U, the gap in r²SCAN of a compound with moments on an open d shell can be several times too narrow."]}, "run_times": {"this_calculation": ["VASP, r²SCAN ground state with its core levels (36 atoms, 96 k-points, spin-polarised): 1.7 h on 16 vCPUs (Intel Xeon).", "VASP, r²SCAN ΔSCF core-level binding energy from a ground state and a core-hole run, with its SCF unconverged (72 atoms, 8 k-points, spin-polarised): 3.9 h on 16 vCPUs (AMD EPYC).", "Together these used 90 vCPU-hours."]}}